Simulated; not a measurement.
{"formula": "PrScS3", "space_group": "Pnma", "property": "effective masses", "method": {"name": "r²SCAN without spin–orbit coupling or phonons, as the bare bands' conductivity masses, averaged over each edge's carriers at 300 K", "program": "Our DFT code and BoltzTraP2 26.3.1", "known_error": "We have no test with 4f electrons in the core, and in our tests against HSE06 with spin–orbit coupling, r²SCAN's mean masses were 8% off for the electrons of 12 semiconductors and 13% off for the holes of nine, which were mostly too light."}, "notes": ["A carrier's mass is the harmonic mean over directions.", "The distance to the next band is the least at one k-point, among the states within 0.1 eV of the edge.", "Real 4f levels, which are left out, can lie within the gap, and then take the place of a band edge.", "The remaining notes are on the crystal's structure and ground state.", "Pr is calculated as trivalent, with its 4f electrons held in the core, so their moment and levels are left out. Its PAW file is pslibrary's, regenerated with an added f projector that was set by agreement with VASP.", "The gap in r²SCAN is usually too narrow, but the 4f levels that are left out, above all Pr's and Tb's, can really lie inside a wide gap, and make the real one narrower still."], "structure": {"cell": {"a": 7.183, "b": 9.61, "c": 6.534}, "sites": [["Pr", "4c", 0.0957, 0.25, 0.465], ["Sc", "4a", 0, 0, 0], ["S", "4c", 0.4658, 0.25, 0.6235], ["S", "8d", 0.1882, 0.5604, 0.68]], "relaxed_in": "r²SCAN", "starting_structure": "a calculated one from the Materials Project"}, "values": {"electron_mass_mₑ": 1.4, "electron_masses_by_direction_mₑ": {"along a": 1.1, "along b": 1.6, "along c": 1.8}, "electron_density_of_states_mass_mₑ": 1.7, "effective_density_of_conduction_states_at_300_K_per_cm3": 5.6e+19, "conduction_bottom_at": "Γ", "distance_to_the_next_conduction_band_eV": 0.0, "hole_mass_mₑ": 0.69, "hole_masses_by_direction_mₑ": {"along b": 0.34, "along c": 1.3, "along a": 1.5}, "hole_density_of_states_mass_mₑ": 0.83, "effective_density_of_valence_states_at_300_K_per_cm3": 1.9e+19, "valence_top_at": "Γ", "distance_to_the_next_valence_band_eV": 0.04}, "ground_state": {"method": "r²SCAN", "program": "our DFT code", "energy_above_hull_meV_per_atom": 0, "magnetic_order_without_4f_moments": "none"}, "notes_on_the_results": {"notes": ["The remaining notes are on the crystal's structure and ground state.", "An estimate puts this formula's other structure higher. It rests on a stored DFT result in our DFT code's r²SCAN+rVV10, shifted by a fit to the scale of our DFT code's r²SCAN. Only the shift depends on a structure that a learned potential relaxed."]}, "run_times": {"this_property": ["Our DFT code, r²SCAN single point with band energies, 6 runs (20 atoms, 24 k-points): from 9 s (bands at 30 k-points) to 54 s (bands at 320 k-points) on 16 vCPUs (Intel Xeon), summing to 3.5 min.", "BoltzTraP2, band interpolation and Boltzmann transport (20 atoms, 9 bands, 642 irreducible k-points): 13 s on 4 vCPUs (AMD EPYC).", "Together these used 57 vCPU-minutes."]}}